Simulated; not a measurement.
{"formula": "SrZrSb", "space_group": "P4/nmm", "property": "relaxed structure and formation energy", "method": {"name": "r²SCAN+rVV10", "program": "dft", "known_error": "On compounds with a large volume per atom in our tests, it missed measured formation enthalpies by 0.06 eV per atom and volumes by 1.7% on average. Its competing phases and elements may have used any of our builds. Put on one zero, their energies agreed within 0.13 meV per atom in nine of ten, but about one magnetic run in fifty ended in another state."}, "notes": ["A learned potential took the relaxation's first steps, and DFT finished it. No distortion of lower symmetry was looked for, except any that an order of spins or orbitals brings, so the crystal may be unstable against one.", "The values with spin–orbit coupling rest on a further run, with no atom moved and the spins started along c. All the others leave it out.", "The hull is built from a list of measured and predicted phases of these elements, in the same method. Most of those were relaxed by a learned potential and then loosely by DFT, which in a few left the potential's cell as it was.", "In our tests the cohesive energies of 22 transition metals missed by 0.4 eV per atom on average, and a compound carries its elements' errors in proportion.", "The states at the Fermi level are averaged over about 0.1 eV.", "Our list of phases has no other structure of this formula, so none was compared."], "caution": "Some of these results are doubtful; see the notes after them.", "values": {"formation_energy_eV_per_atom": -0.876, "energy_above_hull_meV_per_atom": 87, "cohesive_energy_eV_per_atom": 4.45, "band_gap_eV": 0.0, "states_at_fermi_level_per_eV_per_atom": 0.33, "unenhanced_sommerfeld_coefficient_mJ_per_K2_per_mol_of_atoms": 0.77, "density_g_per_cm3": 5.72, "volume_Å3_per_atom": 29.1, "magnetic_order": "antiferromagnetic", "kind_of_order_is_decided_in_this_method": false, "net_moment_μB_per_formula_unit": 0.0, "formation_energy_with_spin_orbit_eV_per_atom": -0.876, "band_gap_with_spin_orbit_eV": 0.0, "states_at_fermi_level_with_spin_orbit_per_eV_per_atom": 0.33, "dimensions_of_bonding": 3, "is_polar": false, "nearest_neighbours_Å": {"Zr–Sb": 3.06, "Sr–Sb": 3.29}, "neighbours": {"Sr": "5 Sb (4 at 3.29 and 1 at 3.62 Å), 4 Zr at 3.75 Å and 4 Sr at 4.17 Å", "Zr": "4 Sb at 3.06 Å, 4 Zr at 3.16 Å and 4 Sr at 3.75 Å", "Sb": "4 Zr at 3.06 Å and 5 Sr (4 at 3.29 and 1 at 3.62 Å)"}, "lowest_mixture_of_other_formulas": [{"formula": "Sr5Sb3", "space_group": "P6_3/mcm", "share_of_atoms": 0.533, "formation_energy_eV_per_atom": -1.224, "structure_is_from": "the Materials Project"}, {"formula": "Zr3Sb", "space_group": "I-4", "share_of_atoms": 0.267, "formation_energy_eV_per_atom": -0.591, "structure_is_from": "the Materials Project"}, {"formula": "Zr2Sb", "space_group": "I4/mmm", "share_of_atoms": 0.2, "formation_energy_eV_per_atom": -0.765, "structure_is_from": "the Materials Project"}], "energy_above_that_mixture_meV_per_atom": 87}, "structure": {"origin_choice": 2, "cell": {"a": 4.474, "c": 8.722}, "sites": [["Sr", "2c", 0.25, 0.25, 0.3446], ["Zr", "2a", 0.75, 0.25, 0], ["Sb", "2c", 0.25, 0.25, 0.7599]], "relaxed_in": "r²SCAN+rVV10", "before_relaxation": {"source": "a calculated one from the Alexandria database", "space_group": "P4/nmm", "origin_choice": 2, "cell": {"a": 4.503, "c": 8.783}, "sites": [["Sr", "2c", 0.25, 0.25, 0.3434], ["Zr", "2a", 0.75, 0.25, 0], ["Sb", "2c", 0.25, 0.25, 0.7621]]}}, "notes_on_the_results": {"notes": ["The formation energy is relative to fcc Sr (ferromagnetic in r²SCAN+rVV10, unlike the real metal; the moments lower that metal by about 8 meV per Sr atom), ω-Zr (lower in r²SCAN+rVV10 than its usual form) and rhombohedral Sb.", "The magnetic order is undecided, since the lowest states are too close to rank with confidence. Only some starts reach its moments, and DFT often gives such a metal moments that the real one lacks, so this one's may not be real."]}, "run_times": {"relaxation_and_ground_state": ["The learned potential PET-MAD, first guess at the structure, which DFT may not use (6 atoms): 16 s on 4 vCPUs (AMD EPYC).", "r²SCAN+rVV10 single point, 17 runs: from 8 s (6 atoms, 196 k-points, light settings) to 60 s (6 atoms, 512 k-points, spin-polarised) on 4 vCPUs (Intel Xeon), summing to 6.2 min.", "r²SCAN+rVV10 single point, 5 runs (12 atoms, spin-polarised): from 5 s (96 k-points, light settings) to 35 s (256 k-points) on 16 vCPUs, summing to 74 s.", "r²SCAN+rVV10 relaxation, 2 runs (6 atoms, 216 k-points, spin-polarised, 4 steps): 13 to 14 s each on 16 vCPUs (Intel Xeon).", "r²SCAN+rVV10 single point with band energies (12 atoms, 256 k-points, bands at 170 k-points, spin-polarised): 36 s on 16 vCPUs (AMD EPYC).", "r²SCAN+rVV10 single point with density of states, 2 runs (12 atoms, 72 k-points, 576-point k-mesh for the density of states, spin-polarised): 20 to 47 s each on 16 vCPUs.", "r²SCAN+rVV10+SOC single point with density of states (12 atoms, 72 k-points, 576-point k-mesh for the density of states): 3.3 min on 16 vCPUs (Intel Xeon).", "Together these used 2.2 vCPU-hours."]}}